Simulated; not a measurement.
{"formula": "Tl2LaCeSe4", "space_group": "P2/m", "property": "orbital make-up of the electronic states", "method": {"name": "r²SCAN+rVV10, with Löwdin's projections of the states", "program": "our DFT code", "known_error": "In our tests on 61 crystals, our DFT code and VASP agreed within 0.05 eV on a centre and 1 point on a share nine times in ten, but another choice of orbitals often changes a share by 10 to 60% of itself, and typically moves a centre by 0.1 eV, or by 0.3 for an early metal's d and 0.7 for a metal's p."}, "notes": ["Our DFT code projects the states on free atoms' orbitals, made orthogonal by Löwdin's method, and our own script averages over energy, so counts and shares are approximate.", "A shell's centre is the mean energy of the middle 80% of its filled states, over all its element's atoms, and its marks are the means around their 10% and 90% points. Its count includes its share of the bonds, so a formally empty shell has one too.", "Energies are from the valence-band top, and states are counted down to −12 eV, or −17 for Tl 6s, Tl 6p, La 5d, Ce 5d and Se 4p. A shell may have gaps between its marks, so its centre is a mean and needn't be a level. Weight in a distant band can pull a mark far out, and the centre too.", "The shares of the highest filled and the lowest empty state are means over any states that are degenerate with them. Those within 0.3 eV can differ, since a flatter band nearby can outweigh that state.", "The rest of the states lies in shells that aren't named, such as most elements' outer s, or in no orbital, as between the atoms. Most metals' empty p shells aren't projected on, so their neighbours' counts and shares take in part of that weight.", "The d shells of La and Ce are wide enough to take in part of the neighbours' states, so their weight in the filled states can be too high.", "The f shell of La is empty in the free atom, so its count is mixed in from other states, and its weight in the filled states depends much on the projection.", "These states are calculated without spin–orbit coupling, which would split Ce 4f, Se 4p and Tl 6p, and could mix or swap the make-up of the band edges.", "The remaining notes are on the crystal's structure and ground state.", "r²SCAN leaves the 4f electron of trivalent Ce at the Fermi level, which can make an insulator a metal. A partly filled 4f shell has several states in r²SCAN, and a calculation can end in one that is up to 0.1 eV per atom above the lowest.", "The ground state leaves out spin–orbit coupling, which may narrow or close its gap.", "r²SCAN+rVV10 can choose the wrong magnetic order, or give one to a crystal that really has none."], "caution": "The crystal's structure or ground state is in some doubt; see the notes after the results.", "values": {"filled_shells": {"Tl 6s": {"electrons_per_atom": 1.9, "centre_eV": -5.11, "lower_mark_eV": -6.3, "upper_mark_eV": -1.7}, "Tl 6p": {"electrons_per_atom": 0.9, "centre_eV": null, "lower_mark_eV": null, "upper_mark_eV": -2.3}, "La 5d": {"electrons_per_atom": 1.7, "centre_eV": null, "lower_mark_eV": null, "upper_mark_eV": -1.9}, "La 4f": {"electrons_per_atom": 0.2, "centre_eV": -2.11, "lower_mark_eV": -3.2, "upper_mark_eV": -1.4}, "Ce 5d": {"electrons_per_atom": 1.7, "centre_eV": null, "lower_mark_eV": null, "upper_mark_eV": -1.9}, "Ce 4f": {"electrons_per_atom": 1.2, "centre_eV": -0.23, "lower_mark_eV": -2.0, "upper_mark_eV": 0.0}, "Se 4p": {"electrons_per_atom": 4.6, "centre_eV": -2.69, "lower_mark_eV": -4.1, "upper_mark_eV": -1.7}}, "shares_within_0.3_eV_of_the_valence_band_top_percent": {"Ce 4f": 99}, "shares_within_0.3_eV_of_the_conduction_band_bottom_percent": {"Ce 4f": 87, "La 5d": 3, "Ce 5d": 3, "Tl 6p": 2, "Se 4p": 2, "La 4f": 1, "the rest": 1}, "shares_of_the_highest_filled_state_percent": {"Ce 4f": 100}, "shares_of_the_lowest_empty_state_percent": {"Ce 4f": 84, "La 5d": 10, "Tl 6p": 4, "the rest": 1}, "other_spins_edge_below_the_valence_band_top_eV": 0.59, "other_spins_edge_above_the_conduction_band_bottom_eV": 0.4, "top_and_bottom_have_opposite_spins": false}, "structure": {"cell": {"a": 7.555, "b": 4.362, "c": 8.016, "beta": 108.31}, "sites": [["Tl", "1a", 0, 0, 0], ["Tl", "1e", 0.5, 0.5, 0], ["La", "1f", 0, 0.5, 0.5], ["Ce", "1g", 0.5, 0, 0.5], ["Se", "2m", 0.2406, 0, 0.7144], ["Se", "2n", 0.2646, 0.5, 0.2866]], "relaxed_in": "r²SCAN+rVV10", "starting_structure": "a calculated one from the Alexandria database"}, "ground_state": {"method": "r²SCAN+rVV10", "program": "our DFT code", "energy_above_hull_meV_per_atom": 0, "magnetic_order": "ferromagnetic", "kind_of_order_is_decided_in_this_method": false}, "notes_on_the_results": {"notes": ["Part of Tl 6p lies far down, among the s bands, which pull its lower mark down to −12.7 eV, and can pull its centre too, which comes out at −4.43 eV, so neither is given as a value.", "Part of La 5d lies far down, among the s bands, which pull its lower mark down to −11.4 eV, and can pull its centre too, which comes out at −3.67 eV, so neither is given as a value.", "Part of Ce 5d lies far down, among the s bands, which pull its lower mark down to −11.5 eV, and can pull its centre too, which comes out at −3.67 eV, so neither is given as a value.", "The remaining notes are on the crystal's structure and ground state.", "The magnetic order is undecided, since the lowest states are too close to rank with confidence.", "The magnetic order is in doubt, since the runs that ranked the orders may have filled the orbitals differently.", "Beside the open 4f shell of trivalent Ce, the gap in r²SCAN+rVV10 usually opens at the 4f levels, and one of this size was typically a third of HSE06's in our tests."]}, "run_times": {"this_property": ["Our DFT code, r²SCAN+rVV10 single point with density of states (8 atoms, 112 k-points, 832-point k-mesh for the density of states, spin-polarised): 2.2 min on 16 vCPUs (Intel Xeon)."]}}